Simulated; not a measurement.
{"title": "The residual resistivity of amorphous Nb3Al", "composition, at.%": {"Nb": 75.0, "Al": 25.0}, "the perfect crystal": "Nb3Al (A15), Pm-3n (223)", "series": ["The residual resistivity of amorphous Nb–Al", "The residual resistivity of Nb3Al (A15) as it loses its order", "The residual resistivity of amorphous aluminides"], "method": "The Kubo–Greenwood formula, summed by our own script on the levels and velocities of plane-wave PAW DFT in VASP 6.6.1, in r²SCAN, PBEsol and LDA, all on structures that PBEsol relaxed at 400 eV on 2×2×2 k-points. Each method has one self-consistent run on each cell, on 8 other inequivalent k-points, at 400 eV, with a Gaussian smearing of 0.1 eV and the PBE PAW datasets Al and Nb_pv. The runs have no spin, and no moments were tried. A periodic cell conducts perfectly by itself, so each one's conductivity, as a mean over directions, was summed with an added scattering rate η of 0.1 to 0.5 eV (a Lorentzian's half width), and fitted to 1/(ρ + aη) + cη. The result is the cells' mean ρ, and the extrapolation is our own. The atoms are at rest, so it leaves out phonons, as well as grain boundaries, surfaces, spin–orbit coupling and localisation beyond the cell.", "structures found by": "Three glasses of 140 atoms in a cube were quenched on the learned potential PET-MAD-XS, which has no spin, with every mass set to 40 u. Each random packing was held at 4200 K for 4 ps, cooled to 1260 K at a fixed volume, in 5 or 20 ps, and then further at zero pressure. The learned potential PET-MAD relaxed its atoms, and PBEsol then relaxed those and its volume. That is a far faster quench than any real one, and a deposited film may be less dense, differently ordered, partly crystalline or of several phases.", "our tests": "We haven't tested the size of the glass's cell, or the speed of its quench.", "lab check": "This method missed its lab check on glasses. r²SCAN (or PBEsol, for one with moments) was off by a factor of 1.5 on average, where our limit for passing is 1.35, against the measured resistivities of 14 amorphous alloys of transition metals with Si, Al or N. It was too low for 12 of them, and sevenfold too low for the richest in Si. It also put two of Ti with Si in the wrong order, among three pairs that differ only in composition. All were of two elements, only one had N, and none had Cu, Ru, Rh, Ir, B, C, O or two transition metals.", "doubts": ["Some of these results are doubtful; see the notes after them."], "results": {"r²SCAN": {"the residual resistivity, in µΩ·cm": 129, "the same from each cell alone, µΩ·cm": [130, 128, 129], "the same from η of 0.2 to 0.6 eV, µΩ·cm": 129, "states at the Fermi level, per eV and atom": 0.79, "the perfect crystal's states there": 1.6, "energy over the perfect crystal, eV per atom": 0.205}, "PBEsol": {"the residual resistivity, in µΩ·cm": 122, "the same from each cell alone, µΩ·cm": [123, 121, 121], "the same from η of 0.2 to 0.6 eV, µΩ·cm": 121, "states at the Fermi level, per eV and atom": 0.86, "the perfect crystal's states there": 1.7, "energy over the perfect crystal, eV per atom": 0.201}, "LDA": {"the residual resistivity, in µΩ·cm": 120, "the same from each cell alone, µΩ·cm": [121, 118, 120], "the same from η of 0.2 to 0.6 eV, µΩ·cm": 120, "states at the Fermi level, per eV and atom": 0.87, "the perfect crystal's states there": 1.7, "energy over the perfect crystal, eV per atom": 0.203}}, "the methods' range, as % of their mean": 7, "each element's rough share of the states at the Fermi level within the atoms' spheres, in r²SCAN, %": {"Nb": 98, "Al": 2}, "the relaxed cells, in PBEsol": {"density, g/cm³": 7.21, "the perfect crystal's density, g/cm³": 7.37, "swelling over the perfect crystal with as many atoms, % by volume (unsure by 0.5 points or more)": 2.2, "shortest and typical distance from an atom of the first element to the nearest of the second, Å": {"Al–Al": [2.52, 2.73], "Al–Nb": [2.55, 2.7], "Nb–Nb": [2.44, 2.7]}}, "the first cell": {"vectors, Å": [[13.521, 0.0, 0.0], [0.0, 13.521, 0.0], [0.0, 0.0, 13.521]], "atoms, Å": [["Al", 7.89, 10.52, 5.39], ["Al", 3.23, 11.1, 10.57], ["Al", 1.34, 4.32, 5.46], ["Al", 12.45, 0.53, 5.85], ["Al", 3.56, 6.56, 13.13], ["Al", 7.61, 1.83, 1.85], ["Al", 8.05, 1.12, 6.04], ["Al", 10.14, 8.54, 2.07], ["Al", 6.08, 7.52, 9.67], ["Al", 3.4, 0.79, 5.45], ["Al", 6.25, 10.05, 0.52], ["Al", 0.61, 2.84, 10.01], ["Al", 0.6, 5.84, 3.18], ["Al", 7.8, 4.45, 10.08], ["Al", 12.54, 4.9, 9.92], ["Al", 5.2, 1.47, 0.38], ["Al", 5.59, 1.06, 3.7], ["Al", 3.57, 3.19, 4.2], ["Al", 5.14, 12.54, 9.78], ["Al", 3.38, 9.48, 12.94], ["Al", 5.87, 13.07, 6.09], ["Al", 12.41, 10.0, 2.72], ["Al", 3.48, 9.27, 3.76], ["Al", 11.3, 13.13, 10.07], ["Al", 2.78, 2.85, 1.65], ["Al", 6.1, 10.26, 3.25], ["Al", 5.16, 10.19, 5.93], ["Al", 6.71, 5.77, 3.05], ["Al", 5.61, 7.81, 4.51], ["Al", 10.07, 2.88, 2.45], ["Al", 4.36, 7.65, 6.75], ["Al", 5.71, 7.89, 12.48], ["Al", 7.79, 5.78, 5.66], ["Al", 0.31, 3.29, 2.12], ["Al", 2.91, 1.09, 12.64], ["Nb", 7.94, 6.47, 11.88], ["Nb", 5.07, 5.26, 5.16], ["Nb", 6.1, 5.38, 7.84], ["Nb", 11.99, 2.03, 0.32], ["Nb", 12.63, 3.35, 7.3], ["Nb", 4.26, 1.1, 8.06], ["Nb", 1.19, 5.02, 8.17], ["Nb", 9.69, 9.55, 7.46], ["Nb", 8.75, 9.03, 12.81], ["Nb", 10.57, 9.87, 4.71], ["Nb", 0.62, 8.49, 4.26], ["Nb", 5.49, 3.44, 2.23], ["Nb", 12.58, 5.73, 12.41], ["Nb", 11.77, 4.79, 1.35], ["Nb", 12.49, 11.5, 12.09], ["Nb", 0.98, 9.83, 11.24], ["Nb", 4.16, 12.0, 4.13], ["Nb", 7.79, 3.34, 4.22], ["Nb", 7.55, 0.6, 12.92], ["Nb", 5.13, 5.35, 11.05], ["Nb", 13.07, 6.19, 5.82], ["Nb", 5.43, 1.42, 11.09], ["Nb", 11.64, 7.15, 3.8], ["Nb", 12.23, 1.28, 3.07], ["Nb", 0.5, 9.91, 0.52], ["Nb", 9.74, 12.48, 6.01], ["Nb", 12.26, 3.92, 4.27], ["Nb", 10.21, 6.72, 0.12], ["Nb", 11.13, 12.4, 3.66], ["Nb", 3.89, 10.93, 1.57], ["Nb", 8.17, 11.63, 13.14], ["Nb", 5.72, 3.15, 9.16], ["Nb", 11.94, 8.66, 12.28], ["Nb", 4.97, 7.92, 1.86], ["Nb", 5.77, 2.51, 6.08], ["Nb", 9.31, 12.06, 8.62], ["Nb", 8.39, 4.65, 1.09], ["Nb", 10.25, 1.9, 4.94], ["Nb", 7.02, 0.61, 8.45], ["Nb", 0.13, 7.45, 9.92], ["Nb", 4.94, 12.47, 12.63], ["Nb", 1.86, 5.33, 11.12], ["Nb", 1.34, 12.99, 6.94], ["Nb", 8.65, 10.77, 2.44], ["Nb", 3.88, 3.76, 12.9], ["Nb", 10.44, 13.4, 12.53], ["Nb", 9.52, 5.56, 3.36], ["Nb", 3.42, 0.13, 2.15], ["Nb", 4.62, 9.62, 8.61], ["Nb", 9.62, 0.01, 1.69], ["Nb", 6.0, 10.19, 11.08], ["Nb", 0.92, 3.05, 12.75], ["Nb", 1.18, 7.6, 12.59], ["Nb", 6.97, 3.36, 12.52], ["Nb", 7.88, 13.01, 3.93], ["Nb", 2.24, 10.18, 5.95], ["Nb", 10.07, 7.3, 6.0], ["Nb", 10.29, 1.43, 7.8], ["Nb", 3.19, 3.15, 10.09], ["Nb", 11.99, 11.89, 7.63], ["Nb", 0.55, 12.15, 9.8], ["Nb", 3.62, 3.94, 7.0], ["Nb", 2.49, 0.45, 9.99], ["Nb", 7.66, 7.59, 1.24], ["Nb", 8.74, 1.77, 10.37], ["Nb", 10.03, 4.59, 11.7], ["Nb", 12.78, 7.51, 1.31], ["Nb", 13.14, 11.15, 5.23], ["Nb", 10.44, 7.3, 10.48], ["Nb", 12.66, 12.55, 1.23], ["Nb", 3.28, 8.12, 10.58], ["Nb", 1.04, 13.06, 4.04], ["Nb", 3.68, 11.94, 7.53], ["Nb", 10.02, 10.66, 11.1], ["Nb", 8.67, 6.48, 8.38], ["Nb", 0.98, 0.8, 1.26], ["Nb", 12.68, 8.94, 6.77], ["Nb", 11.99, 9.8, 9.47], ["Nb", 1.55, 10.96, 2.79], ["Nb", 8.14, 9.28, 9.65], ["Nb", 1.87, 12.07, 13.03], ["Nb", 13.09, 0.86, 8.61], ["Nb", 1.39, 9.99, 8.51], ["Nb", 5.91, 5.56, 0.39], ["Nb", 1.11, 1.96, 4.42], ["Nb", 1.32, 5.31, 0.58], ["Nb", 6.86, 11.16, 7.99], ["Nb", 3.61, 6.1, 8.89], ["Nb", 0.03, 0.56, 11.83], ["Nb", 9.52, 2.43, 13.26], ["Nb", 10.25, 4.11, 8.83], ["Nb", 7.04, 8.26, 6.92], ["Nb", 2.72, 6.75, 4.82], ["Nb", 7.67, 12.54, 10.67], ["Nb", 1.65, 7.64, 7.34], ["Nb", 10.29, 4.56, 6.02], ["Nb", 8.09, 3.38, 7.46], ["Nb", 6.34, 12.71, 1.71], ["Nb", 3.67, 5.47, 2.34], ["Nb", 11.57, 2.35, 10.83], ["Nb", 1.7, 2.21, 7.49], ["Nb", 2.14, 7.86, 1.8], ["Nb", 10.76, 10.82, 0.62], ["Nb", 8.27, 8.15, 4.03], ["Nb", 11.69, 6.7, 8.05]]}, "notes_on_the_results": {"doubts": ["A glass began to crystallise in its first quench, and was cooled again faster.", "A relaxation stopped early, with forces of up to 0.19 eV/Å and pressures of up to 0.3 GPa."]}, "run_times": ["melting and quenching, on the learned potential PET-MAD-XS, 3 runs (140 atoms): 754 to 943 s each on 4 vCPUs (Intel Xeon).", "relaxations with the learned potential PET-MAD, and not DFT, 4 runs (140 to 192 atoms): 19 to 46 s each on 4 vCPUs (AMD EPYC, Intel Xeon).", "PBEsol relaxation, in VASP, 7 runs (140 to 192 atoms): 1,041 to 4,850 s each on 32 vCPUs (AMD EPYC, Intel Xeon).", "r²SCAN single point with optical matrix elements, in VASP, 6 runs (140 to 192 atoms): 1,606 to 4,499 s each on 32 vCPUs (AMD EPYC, Intel Xeon).", "PBEsol single point with optical matrix elements, in VASP, 6 runs (140 to 192 atoms): 1,350 to 3,785 s each on 32 vCPUs (AMD EPYC, Intel Xeon).", "LDA single point with optical matrix elements, in VASP, 6 runs (140 to 192 atoms): 1,233 to 2,986 s each on 32 vCPUs (AMD EPYC, Intel Xeon)."]}